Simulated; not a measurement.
{"formula": "YSc4Ag5", "space_group": "P4/mmm", "property": "optical response and colour of a metal", "method": {"name": "r²SCAN", "program": "dft", "known_error": "In our tests on 21 metals, its reflectance near 633 nm missed the measured one by 4 percentage points in the median, but by 19 to 28 in copper, TiN and AuAl₂, and in an earlier test by 38 in VN."}, "notes": ["The spectrum is that of independent particles, without local fields or spin–orbit coupling. The free electrons' damping isn't calculated, but taken as 0.1 eV. The transitions between bands are smeared by 0.1 eV, and their lifetimes, which would smooth peaks and dips, are left out.", "A reflectance is a flat surface's at normal incidence, and the colour is that of its mirror reflection in daylight. They and ε are means over polarisations. The film is free-standing and has that mean ε, and the sunlight is AM1.5G. The sphere is far smaller than the wavelength, and a value for a range is a mean over photon energy.", "r²SCAN puts the filled d bands of Ag too high, so any transitions from them begin too low, in a true metal by some tenths of an eV.", "The lowest plasmon is taken as the first energy at which ε₁ rises through zero with an ε₂ under 2, or under 5 if that zero is sharp. The strongest peak of energy loss can lie far higher. Over 8 eV ε₁ often grazes zero, so the plasmon can be many eV wide, and another zero could have counted. Its energy hasn't been tested against measurement."], "values": {"unscreened_plasma_energy_of_free_electrons_eV": 4.66, "least_unscreened_plasma_energy_over_polarisations_eV": 3.67, "polarisation_of_plasmon_and_onset": "across c", "lowest_plasmon_eV": 11.11, "interband_onset_eV": null, "reflectance_percent": {"450 nm": 37, "550 nm": 36, "633 nm": 45, "650 nm": 48}, "permittivity_at_633_nm": {"ε1": -2.4, "ε2": 6.8}, "interband_ε2": {"0.5 eV": 81, "0.75 eV": 29, "1 eV": 11, "1.25 eV": 7.9, "1.5 eV": 7.7, "2 eV": 6.6, "3 eV": 7.5, "5 eV": 5.8}, "plasmonic_quality_−ε1/ε2_at_633_nm": 0.35, "colour_CIELAB": {"L*": 68, "a*": 7, "b*": 2, "C*": 7}, "sunlight_absorbed_by_an_opaque_piece_percent": 41, "daylight_through_a_10_nm_film_percent": 51, "width_of_hyperbolic_range_eV": 0.0, "absorption_of_a_small_sphere_in_water_um2_per_um3": {"400 to 700 nm": 29, "700 to 1350 nm": 9.7}, "mean_interband_ε2_from_800_to_2500_nm": 22}, "structure": {"cell": {"a": 3.453, "c": 17.326}, "sites": [["Y", "1a", 0, 0, 0], ["Sc", "2g", 0, 0, 0.2078], ["Sc", "2g", 0, 0, 0.4027], ["Ag", "1d", 0.5, 0.5, 0.5], ["Ag", "2h", 0.5, 0.5, 0.1149], ["Ag", "2h", 0.5, 0.5, 0.3045]], "relaxed_in": "r²SCAN", "starting_structure": "a calculated one from the Alexandria database"}, "ground_state": {"method": "r²SCAN", "program": "dft", "energy_above_hull_meV_per_atom": 6, "magnetic_order": "none"}, "notes_on_the_results": {"notes": ["The free electrons' plasma energy is 4.66 eV (5.1 across c and 3.7 along c). The plasmon is given for light polarised across c, where the crystal conducts best. That polarisation's ε₁ first rises through zero at 2.18 eV, but with an ε₂ of 7.1 that is too damped to count as a plasmon. The lowest zero that is sharp, or has little loss, is the plasmon at 11.11 eV.", "Up to 8 eV, the mean ε₂ of the transitions between bands has local peaks of 8.0 at 2.7 eV and 11 at 6.3 eV. For light polarised across c, the ε₂ of the transitions between bands is already over 1 at 0.3 eV, the lowest energy that is looked at, so no onset is given. A clear window, in which it stays under 1 just above the plasmon, is looked for only where the plasmon lies under 5 eV.", "At 633 nm, depending on the polarisation, it reflects 44% across c and 46% along c, a contrast of 2 points.", "Between 0.5 and 5 eV, a small sphere of it in water absorbs with its most prominent peak at 3.92 eV, where its cross-section for each volume is 52 μm² per μm³ and ε is −0.40 + 5.0i for the polarisation that absorbs most. The sphere's plasmon needs ε₁ near −3.5 and a small ε₂.", "From 3.53 eV to 4.02 eV, ε₁ is negative for one polarisation and positive for another, and that is the widest of several such stretches. But to count as hyperbolic it has to be larger in size than ε₂ in both, and no such range is 0.05 eV wide. Within that stretch it comes nearest at 3.84 eV, where ε is 0.55 + 5.6i across c and −0.53 + 5.5i along c."]}, "run_times": {"this_property": ["r²SCAN single point with independent-particle optics (10 atoms, 324 k-points, 162-point k-mesh for the optics, 165 bands, k·p interpolation between the k-points): 97 s on 4 vCPUs (AMD EPYC)."]}}